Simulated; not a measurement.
{"property": "migration barrier of a dopant or an impurity", "host": "CdTe", "host_structure": "zinc-blende", "guest": "He", "defect": "interstitial He", "charge": 0, "unpaired_electrons": 0, "choice_of_charge": "Only this charge was tried. It needn't be the stable one at a given Fermi level.", "definition": "The highest point of the lowest path that was found on which the guest can travel without end in at least one direction, counted from the defect's lowest form (a form is a relaxed local minimum), at a fixed charge and spin. As for diffusion in equilibrium, the path needn't pass through that form, though a guest that starts there has to get out of it first. The guest may take a host atom's site while that atom stays beside it (within 3.3 Å for the lowest form, unless the path has a lower one, and about 4.7 Å on the way, or 0.3 Å more in the larger cell). It leaves out the energy to form the defect, and any trapping at others.", "method": "Plane-wave PAW DFT in our DFT code, on the host's r²SCAN lattice, with the supercell fixed and all atoms free. Forms were relaxed from many starts and joined by climbing-image elastic bands, in r²SCAN at 420 eV, in 64 sites with 2×2×2 k-points. The search then went on from its low forms and hops in 128 sites with one mean-value k-point. In all it took 44 relaxations and 10 bands in r²SCAN. r²SCAN's barrier is from single points on the deciding structures, at 520 eV with 2×2×2 k-points. HSE06's adds to each of those the change from r²SCAN to HSE06 in the 64-site cell, where both relaxed the forms and the bands. HSE06 had no search of its own. The barrier has no spin polarisation. Single points at 420 eV, with the searches' k-points, then tested the lowest form and the highest saddle against r²SCAN's triplet and, if that lay under 2.5 eV above, against a start with opposite spins. Warnings about magnetism can come from those. There is no zero-point, thermal, spin–orbit or added dispersion term.", "known_errors": "Against measured barriers of interstitials, r²SCAN missed 13 in covalent semiconductors, mostly silicon, by 0.11 eV on average (at worst 0.75 too low); 5 of H, Li and He in TiO₂, SnO₂ and In₂O₃ by 0.42 eV on average (at worst 1.15 too low); and 10 loosely measured ones, most in nitrides, by 0.43 eV on average (at worst 1.15 too low). HSE06 did about as well. None was of a halogen or in HfO₂, ZrO₂ or Al₂O₃, and a measured barrier can include trapping or be along a harder direction. The search can miss a lower form or path. A second one, with other random starts and twice the effort, moved 3 of 97 barriers by over 0.1 eV. VASP, on the same structures, came within 0.02 eV of 18 r²SCAN barriers of closed-shell defects in hosts with a gap, on average, and 0.11 at worst.", "migration_barrier_eV": {"r2SCAN": 0.41, "HSE06": 0.38}, "r2SCAN_barrier_is_for_travel": "in all three dimensions", "directions": {"about": "These are r²SCAN's as relaxed, and those by extent count from form A. Directions and planes are in the conventional cell, and stand for their equivalents, which together may span more dimensions than one path does. All but the lowest had a lighter search, and so are upper bounds.", "r2SCAN_barriers_by_extent_of_travel_eV": {"in all three dimensions": 0.4}}, "path": {"about": "Structures and energies here are r²SCAN's as relaxed, before the final single points, and energies count from form A. A letter stands for all of a form's copies by symmetry, and a hop may be taken either way. Up to five of the lowest forms are listed, with those on the path. Other atoms than those named may lie well off their sites.", "forms": {"A": {"r2SCAN_energy_eV": 0.0, "is": "He between the sites. Nearest to the guest are 4 Cd at 2.88 to 2.89 Å and 6 Te at 3.27 to 3.29 Å."}, "B": {"r2SCAN_energy_eV": 0.15, "is": "He between the sites. Nearest to the guest are 4 Te at 2.89 to 2.91 Å and 6 Cd at 3.25 to 3.28 Å."}}, "hops": [{"hop": 1, "between": ["A", "B"], "largest_moves": "He by 2.9 Å", "r2SCAN_energies_along_it_eV": [0.0, 0.09, 0.27, 0.4, 0.36, 0.22, 0.15], "is_the_highest": true}], "a_sequence_of_hops_that_repeats": [1, 1], "at_the_highest_saddle": "Nearest to the guest are 3 Cd at 2.79 Å and 3 Te at 2.79 to 2.80 Å."}, "r2SCAN_as_relaxed_by_sites_in_the_supercell_eV": {"64": 0.41, "128": 0.4, "64, for the larger cell's form and saddle": 0.41}, "structures": {"about": "The cells are the host's r²SCAN ones. The atoms are those within 4.5 Å of the guest, in Å from it, as r²SCAN relaxed them. The saddle needn't lie beside the lowest form.", "space_group": "F-43m (216)", "conventional_cell_ang": [[6.557, 0.0, 0.0], [0.0, 6.557, 0.0], [0.0, 0.0, 6.557]], "supercell_ang": [[0.0, 13.115, 13.115], [13.115, 0.0, 13.115], [13.115, 13.115, 0.0]], "lowest_form": ["He 0.00 0.00 0.00", "Cd 1.67 -1.66 1.66", "Cd -1.67 -1.66 -1.67", "Cd -1.66 1.67 1.67", "Cd 1.67 1.67 -1.67", "Te -0.01 -3.27 -0.01", "Te 0.00 0.01 3.28", "Te -3.28 0.01 0.00", "Te 3.28 0.00 0.00", "Te 0.00 0.01 -3.28", "Te 0.00 3.29 0.00"], "highest_saddle": ["He 0.00 0.00 0.00", "Cd 2.56 -0.78 0.78", "Cd -0.78 2.56 0.78", "Cd -0.78 -0.78 -2.56", "Te 0.96 -2.44 -0.97", "Te 0.96 0.97 2.44", "Te -2.44 0.97 -0.97", "Te -2.33 -2.33 2.33", "Cd -0.70 -4.00 0.70", "Cd -0.70 -0.70 4.00", "Cd -4.01 -0.70 0.70", "Te 4.16 0.89 -0.89", "Te 0.88 0.89 -4.17", "Te 0.88 4.17 -0.89", "Cd 2.52 2.53 -2.53"]}, "warnings_in_any_run_including_those_set_aside": {"cutoff_below_recommended": "The cutoff of 420 eV is below the recommended 700 eV.", "neb_end_point": "The last end point is roughly 0.004 eV above its minimum, with a residual force of 0.0296 eV/Å, so the barrier from this end point is underestimated.", "lost_moment": "An atom or the cell lost its initial magnetic moment."}, "run_times": ["a first look at one charge, with several r²SCAN relaxations side by side, in our DFT code (65 atoms): 1,207 s on 16 vCPUs (AMD EPYC).", "a stretch of the search, which is many r²SCAN relaxations and elastic bands, in our DFT code, 3 runs (65 to 129 atoms): 482 to 6,394 s each on 16 vCPUs (AMD EPYC).", "r²SCAN single point, in our DFT code, 2 runs (65 atoms): 139 to 183 s each on 16 vCPUs (AMD EPYC, Intel Xeon).", "r²SCAN single point, at the higher cutoff and on the finer mesh, in our DFT code, 3 runs (129 atoms): 404 to 513 s each on 16 vCPUs (AMD EPYC).", "relaxations in r²SCAN and then in HSE06, in our DFT code, 2 runs (65 atoms): 3,058 to 3,828 s each on 16 vCPUs (AMD EPYC).", "elastic bands in r²SCAN and then in HSE06, with their ends' relaxations, in our DFT code (65 atoms): 1,809 s on 32 vCPUs (AMD EPYC).", "HSE06 single point, in our DFT code (65 atoms): 3,807 s on 16 vCPUs (AMD EPYC).", "r²SCAN single points that test a closed shell against spin-polarised states, in our DFT code (129 atoms): 775 s on 16 vCPUs (AMD EPYC).", "r²SCAN and HSE06 single points that test a closed shell against spin-polarised states, in our DFT code, 2 runs (65 atoms): 5,104 to 5,853 s each on 16 vCPUs (AMD EPYC).", "r²SCAN and HSE06 single points that test a closed shell against spin-polarised states, in our DFT code, 2 runs (65 atoms): 4,322 to 5,278 s each on 32 vCPUs (AMD EPYC)."]}